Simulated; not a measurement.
{"step": "Al(CH3CH(CH2)CH3)(dmap)* → Al(dmap)* + CH3CH(CH2)CH3*", "abbreviations": {"CH3CH(CH2)CH3": "isobutyl, C4H9", "dmap": "1-dimethylamino-2-propoxide, C5H12NO"}, "face": "θ-CuAl₂(101)", "about": "Part of a network of reactions for the thermal atomic layer deposition of CuAl2 on itself. The slab was cut from the crystal at rev-vdW-DF2's lattice (a = 6.044, c = 4.870 Å), and is 6.3 Å thick, with its lowest 42% of atoms held and Al and Cu outermost. In rev-vdW-DF2 its surface energy is 20% above that of the lowest face that was tried, (001), at chemical potentials midway between those of the film's equilibria with its two neighbouring solids. In rev-vdW-DF2's tests of this slab with Cl, CO and an adatom, a finer k-mesh than the energies' moved an energy of adsorption by up to 0.03 eV (2.5%), a wider cell (where the site was the same) by 0.01 eV (1.1%), and more held layers by 0.11 eV (10.4%), where the percentages are of those energies' mean size. By rev-vdW-DF2's static energies this ending would take up more Al even at the film's Al-poor limit, so a lone fragment here binds to a face that would probably be partly covered. The film is taken to be this form of the crystal, though it may grow in another, or be amorphous.", "method": "Plane-wave PAW DFT in our DFT code. rev-vdW-DF2 made the structures and vibrations, from starts that learned potentials proposed, and r²SCAN+rVV10, optB88-vdW and RPBE are single points on those structures. optB88-vdW is close kin to rev-vdW-DF2, so their agreement shows little, and RPBE has no dispersion, so it binds large fragments too weakly. A star marks what is adsorbed. Each fragment is alone in its cell on a clean face, where a film that grows is crowded and rough. Energies are electronic, with no zero-point energy unless they say so. The slab is Al64Cu32, with its lowest 40 atoms held, in a cell of 1.88 nm² by 25 Å, with a dipole correction. Its k-mesh is 2×2 shifted for structures and 2×2 shifted for energies, which are extrapolated from a Gaussian smearing of 0.2 eV. Each energy had a search for lower electronic states. rev-vdW-DF2's also tested for a magnet, and the other methods have spin only where it found one. Wavenumbers are with the slab held still, so by the reduced mass the stretch of a bond to one of its atoms is too low, by up to about half where that atom is much the lighter. Reactants and products are each at their lowest found, and apart, from runs that aren't among those timed here. Atoms count as bonded within 1.22 times the sum of their covalent radii plus 0.1 Å, and hollows of different stacking aren't told apart.", "search": "The learned potential PET-MAD began 18 scans and 40 guesses with the bonds half made, and refined the lowest, which it also tried at 24 other places. Another learned potential climbed from 32 copies of the lowest tops. DFT tried 1 of the lowest paths, and a lower one may exist. Moves between sites and conformers are taken to be faster than the step. One calculator jumped between all these structures, which is the likely cause of any warning on its trajectory's energy.", "known_errors": ["Against 15 barriers of small molecules on Ru, Rh, Ir and NiAl, derived from measurements (three are those of functionals that match molecular beams, one of them RPBE), the mean absolute error was 0.41 eV (46% of the mean size) in rev-vdW-DF2, 0.50 (55%) in r²SCAN+rVV10, 0.35 (39%) in optB88-vdW and 0.16 (18%) in RPBE. On average rev-vdW-DF2 put the 7 from the gas 0.56 eV (77%) too low, the 5 splittings on the surface 0.29 eV (31%) too low and the 3 recombinations 0.28 eV (22%) too high. In rev-vdW-DF2, 29 differences between them of over 0.2 eV (0.87 on average) were 58% off, and 86% had the right sign. So rev-vdW-DF2 missed our pass mark (0.2 eV and 25%, with differences under 50% off and 85% right in sign). RPBE met it. Trends between faces are barely tested. No measured case had a halogen, a precursor or a large ligand, or was on Mo or a silicide.", "In all 26 whole reactions that were checked against tabulated enthalpies (of metal halides, carbonyls and RuO₄), all four methods put the way from the gaseous precursor to the film too far uphill, by a mean 1.6 to 1.9 eV a molecule (47% to 57% of the mean size). Their spread doesn't show this error, and how it's shared among the steps is unknown.", "A random 162 steps were searched again on PET-MAD alone, about three times as hard and from another seed. In rev-vdW-DF2 its top was over 0.1 eV lower (about 14% of a typical barrier) in 24, and that much higher in 11. Only 10 of the lower ones were converged saddles that lead to the products, and those were at most 0.5 eV lower.", "As a test of the program alone, VASP made r²SCAN+rVV10 single points on the same structures for 1099 steps of smaller fragments without spin. Its barriers differed from our DFT code's by a mean 0.004 eV (0.6% of their mean size), and by at most 0.03."], "outcome": "The top is a saddle that was converged on DFT's forces, with a negative curvature along its mode. DFT relaxations from its two sides gave the structures before and after it. Those could stop at 0.05 eV/Å, so either may be a shelf and no true minimum.", "top_above_the_reactants_eV": {"rev-vdW-DF2": 0.91, "r²SCAN+rVV10": 1.02, "optB88-vdW": 0.97, "RPBE": 0.97, "range": "0.11 eV, 11% of their mean size (0.11 eV without RPBE)"}, "reaction_energy_eV": {"rev-vdW-DF2": 0.13, "r²SCAN+rVV10": 0.08, "optB88-vdW": 0.24, "RPBE": -0.01, "range": "0.25 eV, 217% of their mean size (0.16 eV without RPBE)", "signs": "too near zero to tell"}, "rates": {"about": "By transition-state theory, at kT/h over the highest in free energy of the top and the two sides, with no tunnelling, diffusion or count of equivalent paths. Where two fragments meet, a constant is per site, and is to be multiplied by both coverages. The adsorbate's atoms vibrate harmonically on a rigid slab, with imaginary modes and those under 50 cm⁻¹ raised to that, which understates the entropy of what is loosely bound.", "°C": [200, 300, 400], "forward": {"rev-vdW-DF2_zero_point_change_to_the_top_eV": -0.04, "rev-vdW-DF2_prefactor_over_the_top_at_300_°C_per_s": "4.1e+12", "log10_rate_constant_per_s": {"rev-vdW-DF2": [3.2, 4.9, 6.1], "r²SCAN+rVV10": [2.1, 4.0, 5.3], "optB88-vdW": [2.6, 4.4, 5.6], "RPBE": [2.6, 4.4, 5.7], "range": [1.1, 0.9, 0.8], "range_without_RPBE": [1.1, 0.9, 0.8]}}, "backward": {"rev-vdW-DF2_zero_point_change_to_the_top_eV": -0.01, "rev-vdW-DF2_prefactor_over_the_top_at_300_°C_per_s": "1.4e+12", "log10_rate_constant_per_s": {"rev-vdW-DF2": [3.9, 5.4, 6.4], "r²SCAN+rVV10": [2.3, 4.0, 5.2], "optB88-vdW": [4.5, 5.8, 6.8], "RPBE": [1.8, 3.6, 4.9], "range": [2.7, 2.2, 1.9], "range_without_RPBE": [2.2, 1.8, 1.6]}}}, "in_rev-vdW-DF2": {"apart": {"Al(CH3CH(CH2)CH3)(dmap)*": "Al to 1 Al and 1 Cu; O to 1 Al", "Al(dmap)*": "Al to 4 Al and 1 Cu; O to 1 Al", "CH3CH(CH2)CH3*": "C to 1 Al"}, "along_the_path": {"before": {"eV_against_the_top_on_the_structures_mesh": -0.82, "parting_Al1–C2_Å": 2.01, "bonded": "Al to 1 Al and 1 Cu; O to 1 Al"}, "top": {"eV_against_the_top_on_the_structures_mesh": 0.0, "parting_Al1–C2_Å": 2.62, "bonded": "Al to 2 Al and 1 Cu; C to 1 Al; O to 1 Al"}, "after": {"eV_against_the_top_on_the_structures_mesh": -0.45, "parting_Al1–C2_Å": 3.9, "bonded": "Al to 4 Al and 1 Cu; C to 1 Al; O to 1 Al"}}, "at_the_top": {"bonds_to_the_slab_Å": {"Al1–Cu(s)": [2.29], "Al1–Al(s)": [2.78, 3.0], "C2–Al(s)": [2.11], "O21–Al(s)": [1.99]}, "own_bonds_Å": {"C2–C5": 1.55, "C5–C7": 1.53, "C5–C11": 1.53, "C15–C19": 1.52, "Al1–O21": 1.83, "C19–O21": 1.46, "C19–C22": 1.53, "Al1–N25": 2.07, "C22–N25": 1.49, "N25–C26": 1.48, "N25–C30": 1.49}, "bader_charge_e": -0.04, "bader_charges_e": {"Al1": 1.74, "C2": -0.66, "C5": 0.08, "C7": 0.02, "C11": 0.01, "C15": 0.02, "C19": 0.45, "O21": -1.43, "C22": 0.28, "N25": -1.14, "C26": 0.29, "C30": 0.25}, "work_function_eV": {"clean": 4.58, "with_it": 3.19}, "d_band_centre_of_the_bonded_atoms_when_clean_eV": -3.3, "largest_move_of_a_slab_atom_Å": 0.38, "wavenumbers_cm-1": "67i 27 54 61 69 77 85 96 116 141 149 167 179 210 233 235 237 244 263 275 296 308 358 366 392 408 426 486 487 494 537 609 614 782 810 819 895 909 919 920 935 977 987 998 1016 1038 1068 1081 1116 1137 1145 1165 1168 1198 1223 1257 1296 1303 1303 1319 1343 1349 1354 1366 1367 1393 1416 1420 1427 1429 1432 1434 1441 1442 1446 1447 1451 1456 2806 2869 2893 2902 2912 2914 2926 2930 2935 2941 2958 2974 2982 2992 2995 2999 3009 3011 3011 3020 3040", "structure_Å": "Al1 0.00 0.00 1.38; C2 0.99 2.27 2.26; H3 0.92 1.36 2.90; H4 0.04 2.82 2.40; C5 2.17 3.06 2.87; H6 2.29 3.97 2.25; C7 1.86 3.51 4.30; H8 1.71 2.64 4.96; H9 2.68 4.11 4.71; H10 0.94 4.12 4.33; C11 3.47 2.26 2.81; H12 3.74 1.98 1.78; H13 4.31 2.85 3.21; H14 3.39 1.33 3.39; C15 -3.20 1.26 3.49; H16 -4.04 1.47 2.80; H17 -3.62 0.98 4.47; H18 -2.61 2.17 3.60; C19 -2.35 0.13 2.95; H20 -2.97 -0.77 2.76; O21 -1.74 0.50 1.68; C22 -1.20 -0.22 3.90; H23 -0.73 0.71 4.26; H24 -1.57 -0.78 4.78; N25 -0.16 -1.01 3.19; C26 1.09 -1.10 3.98; H27 0.91 -1.69 4.90; H28 1.86 -1.60 3.38; H29 1.44 -0.10 4.26; C30 -0.65 -2.39 2.91; H31 -1.53 -2.36 2.26; H32 -0.90 -2.89 3.86; H33 0.14 -2.95 2.39; Al(s) -0.65 -1.85 -0.88; Cu(s) 1.46 -0.42 -0.34; Al(s) 1.27 2.16 0.17; Al(s) -2.87 0.62 0.04"}}, "notes": ["Whatever has over nine atoms other than H is in a wider cell than the rest. Each energy is taken against its own cell's clean slab."], "run_times": ["a search for a fragment's poses with the learned potential PET-MAD (129 atoms): 1,474 s on 16 vCPUs (Intel Xeon).", "a search for a step's saddles with the learned potential PET-MAD (129 atoms): 1,147 s on 16 vCPUs (AMD EPYC).", "rev-vdW-DF2 search for a saddle and its ends in our DFT code, with the learned potential PET-MAD choosing the steps (129 atoms): 1,066 s on 16 vCPUs (AMD EPYC).", "rev-vdW-DF2 relaxation of a slab in our DFT code (96 atoms): 142 s on 16 vCPUs (Intel Xeon).", "rev-vdW-DF2 single point on a slab in our DFT code, with a search for lower electronic states, 3 runs (96 to 129 atoms): 40 to 312 s each on 16 vCPUs (Intel Xeon).", "r²SCAN+rVV10 single point on a slab in our DFT code, with a search for lower electronic states, 2 runs (96 to 129 atoms): 136 to 151 s each on 16 vCPUs (AMD EPYC, Intel Xeon).", "optB88-vdW single point on a slab in our DFT code, with a search for lower electronic states, 2 runs (96 to 129 atoms): 31 to 73 s each on 16 vCPUs (AMD EPYC, Intel Xeon).", "RPBE single point on a slab in our DFT code, with a search for lower electronic states, 2 runs (96 to 129 atoms): 27 to 48 s each on 16 vCPUs (AMD EPYC, Intel Xeon).", "searches for saddles and their ends with a learned potential, and not DFT (129 atoms): 18 s on one shared H100.", "rev-vdW-DF2 force constants of an adsorbate by finite differences in our DFT code, 6 runs (129 atoms): 896 to 3,520 s each on 16 vCPUs (AMD EPYC, Intel Xeon)."]}